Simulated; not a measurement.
{"title": "On LaF₃(0001), one La atom takes 2 OCH₃ in exchange for the surface's halide", "sort": "ligand exchange", "process": "A model of a step in thermal atomic layer etching. Materials and reagents are varied systematically, so this pair needn't be a known or workable etch.", "surface": "LaF₃(0001). The reacting atom is one of the top La atoms, chosen for its low coordination. It starts with 9 F as neighbours, of which no F is terminal.", "notation": "Each energy is that of its equation's right side less the left, so it's negative where energy is released. What isn't in square brackets is a gas.", "series": [{"series": "On fluorides and fluorinated surfaces, a metal atom takes 2 OCH₃ in exchange for the surface's halide", "what_changes": "the surface", "here": "LaF₃(0001)"}, {"series": "On LaF₃(0001), one La atom takes 2 of an anionic ligand in exchange for the surface's halide", "what_changes": "the ligand", "here": "OCH₃"}, {"series": "On LaF₃(0001), one La atom takes one OCH₃ after another", "what_changes": "their number", "here": 2}], "method": {"slab": "The slab was cut from the crystal, at r²SCAN+rVV10's lattice, as a stoichiometric and nonpolar one whose ending the learned potential PET-MAD chose. Both its sides were relaxed in r²SCAN+rVV10 before its lowest atoms were held. For this record DFT relaxed all but the 24 held atoms of the slab's 108 (La₂₇F₈₁), in a periodic cell of 12.39 by 12.39 Å at 60° (1.33 nm²) that is 30 Å high.", "dft": "Plane-wave PAW DFT in our DFT code, with a cutoff of 570 eV (around which the plane waves fade out), the Γ point alone, Gaussian smearing of 0.02 eV and a dipole correction. Each gas is one molecule in a box, at the same cutoff. Structures were converged on r²SCAN+rVV10's own forces, to 0.03 eV/Å unless a doubt says otherwise, by our optimiser, in which a learned potential only chooses the next point. Each energy is then a single point with a search for lower electronic states, magnetic ones included. The values in HSE06-D3(BJ), rev-vdW-DF2, RPBE and ωB97M-V are such single points on r²SCAN+rVV10's structures, and not those methods' own minima or saddles. RPBE has no dispersion term, so can put a state that dispersion binds, as it does a large adsorbed molecule, far too high.", "search": "Each changed surface was searched with the potential PET-MAD-S 1.6, learned from r²SCAN without spin, with D3(BJ) added, in 144 to 480 relaxations from random starts, short hot dynamics, ligands placed anew and hops of anions. Only forms in which every ligand is whole and bonded to the reacting atom, and no other metal atom has moved by over 1.6 Å, were counted. Those counts include a deeper search, from new starts and with more moves of anions, for the surface with 2 OCH₃ on its La atom and 2 F fewer and the surface without its La atom and 3 F. The vacancy was also searched without the limit on moves, which gained 0.1 eV at most. Molecules' shapes and spins were searched with the learned potential OrbMol-v2. DFT relaxed the lowest one or few of each, and its own lowest is given. A lower form may exist.", "crystal": "The bulk crystal is LaF₃ in the space group P-3c1, relaxed in r²SCAN+rVV10, with a 4×4×3 mesh of k-points."}, "known_errors": ["This sort missed our check against the temperatures at which chlorosilanes and TiCl₄ begin to etch fluoride powders, which tests only an order. Over 17 cases, the energy of an atom's whole removal from one flat face in r²SCAN+rVV10 put 28 of 38 like pairs (74%) in the measured order, where the mark was 75% and chance gives 50%. Those cases rest on seven slabs, and no other ligand or sort of surface was tested.", "A search with twice the effort and another seed led DFT to a form of one of the changed surfaces over 0.1 eV lower in 11 of 46 repeated cases (by up to 1.33 eV). Those repeats were made without any deeper search. On halides, slabs with 1.5 to 2.1 times the atoms changed 12 cases' energies by 0.076 eV on average (2.1% of their mean size), and by at most 0.22. VASP, on the same structures and where it found the same total moments, changed 26 cases' energies by 0.035 eV on average (1.3% of their mean size), and by at most 0.18. A finer k-mesh changed 24 cases' energies by 0.007 eV on average (0.2% of their mean size), and by at most 0.08.", "With two or more ligands on the atom, one search alone can miss a far lower form. ", "Molecules and crystals passed our check of the changes between like cases, against measured or tabulated enthalpies, which include the vibrations that these energies lack. r²SCAN+rVV10's mean errors, with their shares of the enthalpies' mean size, were 0.17 eV (5%) for 19 sublimations of halides, 0.10 eV (9%) for 13 gaseous dimers and adducts, 0.31 eV (33%) for 9 gas reactions that each exchange two to four F for Cl (half of it from InF₃ alone) and 0.33 eV (35%) for 4 reactions that form gaseous acetylacetonates. In the first two groups its values mostly lie above the enthalpies. On r²SCAN+rVV10's structures the four shares were 4, 8, 50 and 52% in HSE06-D3(BJ); 11, 10, 39 and 46% in rev-vdW-DF2; 43, 42, 41 and 53% in RPBE; 4, 5, 35 and 24% in ωB97M-V.", "Energies are electronic ones, extrapolated to no smearing, with no zero-point, thermal or entropy terms and no spin–orbit coupling. They hold for this slab and coverage, and the slab's size wasn't varied for this case.", "These are differences between minima. No barrier was calculated, nor any decomposition of the ligands, and each gas is the one written molecule, though some would condense or form larger ones."], "values": [{"quantity": "energy to take up the last ligand from its acid", "definition": "[the surface with 1 OCH₃ on its La atom and 1 F fewer] + CH₃OH → [the surface with 2 OCH₃ on its La atom and 2 F fewer] + HF", "eV": {"r²SCAN+rVV10": 0.53, "HSE06-D3(BJ)": 0.45, "rev-vdW-DF2": 0.48, "RPBE": 0.76, "ωB97M-V": 0.51}, "agreement": "The 4 methods with dispersion agree on the sign, and span 0.08 eV, or 15% of r²SCAN+rVV10's value. RPBE, without dispersion, has the same sign as r²SCAN+rVV10."}, {"quantity": "energy for the atom to leave with its ligands", "definition": "[the surface with 2 OCH₃ on its La atom and 2 F fewer] → [the surface without its La atom and 3 F] + LaF(OCH₃)₂", "eV": {"r²SCAN+rVV10": 6.52, "HSE06-D3(BJ)": 6.15, "rev-vdW-DF2": 5.57, "RPBE": 2.84, "ωB97M-V": 6.76}, "agreement": "The 4 methods with dispersion agree on the sign, and span 1.19 eV, or 18% of r²SCAN+rVV10's value. RPBE, without dispersion, has the same sign as r²SCAN+rVV10."}, {"quantity": "energy for the atom to leave as its plain halide", "definition": "[the starting surface] → [the surface without its La atom and 3 F] + LaF₃", "eV": {"r²SCAN+rVV10": 6.3, "HSE06-D3(BJ)": 5.88, "rev-vdW-DF2": 5.32, "RPBE": 3.04, "ωB97M-V": 6.5}, "agreement": "The 4 methods with dispersion agree on the sign, and span 1.18 eV, or 19% of r²SCAN+rVV10's value. RPBE, without dispersion, has the same sign as r²SCAN+rVV10."}, {"quantity": "energy of the whole removal from this site", "definition": "[the starting surface] + 2 CH₃OH → [the surface without its La atom and 3 F] + LaF(OCH₃)₂ + 2 HF", "eV": {"r²SCAN+rVV10": 7.61, "HSE06-D3(BJ)": 7.09, "rev-vdW-DF2": 6.55, "RPBE": 4.39, "ωB97M-V": 7.79}, "agreement": "The 4 methods with dispersion agree on the sign, and span 1.24 eV, or 16% of r²SCAN+rVV10's value. RPBE, without dispersion, has the same sign as r²SCAN+rVV10."}, {"quantity": "energy of the whole removal from the bulk crystal", "definition": "[one La atom's share of the bulk crystal] + 2 CH₃OH → LaF(OCH₃)₂ + 2 HF", "eV": {"r²SCAN+rVV10": 5.87, "HSE06-D3(BJ)": 5.62, "rev-vdW-DF2": 5.16, "RPBE": 3.72, "ωB97M-V": 6.02}, "agreement": "The 4 methods with dispersion agree on the sign, and span 0.86 eV, or 15% of r²SCAN+rVV10's value. RPBE, without dispersion, has the same sign as r²SCAN+rVV10."}, {"quantity": "energy to take up the last ligand from another reagent", "definition": "[the surface with 1 OCH₃ on its La atom and 1 F fewer] + Si(CH₃)₃(OCH₃) → [the surface with 2 OCH₃ on its La atom and 2 F fewer] + SiF(CH₃)₃", "eV": {"r²SCAN+rVV10": -0.01, "HSE06-D3(BJ)": -0.06, "rev-vdW-DF2": -0.03, "RPBE": 0.14, "ωB97M-V": 0.0}, "agreement": "The 4 methods with dispersion span 0.06 eV."}, {"quantity": "energy of the whole removal from this site by that reagent", "definition": "[the starting surface] + 2 Si(CH₃)₃(OCH₃) → [the surface without its La atom and 3 F] + LaF(OCH₃)₂ + 2 SiF(CH₃)₃", "eV": {"r²SCAN+rVV10": 6.51, "HSE06-D3(BJ)": 6.08, "rev-vdW-DF2": 5.55, "RPBE": 3.15, "ωB97M-V": 6.76}, "agreement": "The 4 methods with dispersion agree on the sign, and span 1.21 eV, or 19% of r²SCAN+rVV10's value. RPBE, without dispersion, has the same sign as r²SCAN+rVV10."}], "states": {"about": "All of these are r²SCAN+rVV10's, unless a key names another method. An atom's number is its place in the cell, and a bonded neighbour is any atom within about 1.3 times the sum of the covalent radii. A slab's gap and edges are those of the whole thin slab at its k-points, surface states and underside included, so they aren't the material's own. Where a molecule has no bound empty level, its LUMO is a state of its box. The dipole is the whole cell's, and is positive where its positive end is on top. Numbers differ from state to state. Positions are those of the reacting atom, its ligands and their bonded neighbours, or of the atoms around a vacancy, with the vacuum along +z.", "each": [{"state": "the starting surface", "formula": "La₂₇F₈₁", "bonded_neighbours_Å": {"La27": "9 F at 2.37 to 2.97"}, "bonds_that_tie_it_to_the_surface_Å": {"La27": [2.37, 2.41, 2.42, 2.43, 2.48, 2.49, 2.51, 2.59, 2.97]}, "bader_charges_e": {"La27": 2.39}, "gap_eV": {"r²SCAN+rVV10": 6.93, "HSE06-D3(BJ)": 9.03}, "band_edges_from_the_vacuum_eV": {"r²SCAN+rVV10": {"highest_filled": -8.97, "lowest_empty": -2.04}, "HSE06-D3(BJ)": {"highest_filled": -10.04, "lowest_empty": -1.01}}, "dipole_e_Å": 0.01, "positions_Å": "La27 4.07 2.27 14.47; F65 6.55 1.16 13.26; F75 4.26 2.13 12.07; F83 3.93 4.47 13.26; F84 1.91 1.52 13.26; F85 4.13 0.00 13.67; F86 2.06 3.58 15.10; F87 6.19 3.58 14.66; F98 5.65 0.96 15.67; F99 2.54 0.83 15.67"}, {"state": "the surface with 1 OCH₃ on its La atom and 1 F fewer", "formula": "La₂₇CH₃OF₈₀", "other_starts_relaxed_by_dft_lie_higher_by_eV": [0.0, 0.0, 0.01], "bonded_neighbours_Å": {"La27": "8 F at 2.41 to 2.85, O108 2.50"}, "bonds_that_tie_it_to_the_surface_Å": {"La27": [2.41, 2.43, 2.45, 2.46, 2.48, 2.5, 2.63, 2.85]}, "ligands'_bonds_to_metal_atoms_Å": ["OCH₃: O108–La7 2.59, O108–La19 2.82, O108–La27 2.50"], "rise_from_its_starting_place_Å": 0.0, "bader_charges_e": {"La27": 2.38, "O108": -1.25, "sum over the ligands": -0.72}, "gap_eV": {"r²SCAN+rVV10": 5.24, "HSE06-D3(BJ)": 6.91}, "dipole_e_Å": 0.2}, {"state": "the surface with 2 OCH₃ on its La atom and 2 F fewer", "formula": "La₂₇C₂H₆O₂F₇₉", "other_starts_relaxed_by_dft_lie_higher_by_eV": [0.01, 0.04], "bonded_neighbours_Å": {"La27": "F97 2.42, F74 2.43, F82 2.45, F84 2.47, F86 2.49, F85 2.51, F83 2.67, O112 2.50, O107 2.76"}, "bonds_that_tie_it_to_the_surface_Å": {"La27": [2.42, 2.43, 2.45, 2.47, 2.49, 2.51, 2.67]}, "ligands'_bonds_to_metal_atoms_Å": ["OCH₃: O107–La5 2.64, O107–La22 2.49, O107–La27 2.76", "OCH₃: O112–La7 2.65, O112–La19 2.75, O112–La27 2.50"], "rise_from_its_starting_place_Å": 0.01, "bader_charges_e": {"La27": 2.36, "O107": -1.24, "O112": -1.25, "sum over the ligands": -1.46}, "gap_eV": {"r²SCAN+rVV10": 5.27, "HSE06-D3(BJ)": 6.8}, "band_edges_from_the_vacuum_eV": {"r²SCAN+rVV10": {"highest_filled": -6.87, "lowest_empty": -1.6}, "HSE06-D3(BJ)": {"highest_filled": -7.67, "lowest_empty": -0.87}}, "dipole_e_Å": 0.35, "positions_Å": "La5 2.18 5.93 14.44; La7 6.15 -1.09 14.44; La19 8.26 2.29 14.50; La22 6.25 6.00 14.47; La27 4.06 2.42 14.48; F74 4.29 2.17 12.07; F82 3.71 4.47 13.18; F83 1.87 1.45 13.31; F84 4.20 0.08 13.68; F85 1.92 3.56 15.13; F86 6.21 3.57 14.00; F97 2.70 0.88 15.75; O107 4.32 4.93 15.61; C108 4.39 5.06 17.02; H109 5.44 5.12 17.37; H110 3.93 4.21 17.53; H111 3.89 5.98 17.36; O112 5.96 1.27 15.63; C113 5.90 1.03 17.02; H114 6.34 1.85 17.60; H115 4.87 0.87 17.36; H116 6.47 0.12 17.30"}, {"state": "CH₃OH", "formula": "CH₄O", "bonded_neighbours_Å": {"H1": "O2 0.96"}, "bader_charges_e": {"H1": 0.56, "O2": -1.11}}, {"state": "HF", "formula": "HF", "bonded_neighbours_Å": {"H1": "F2 0.92"}, "bader_charges_e": {"H1": 0.72, "F2": -0.72}}, {"state": "the surface without its La atom and 3 F", "formula": "La₂₆F₇₈", "other_starts_relaxed_by_dft_lie_higher_by_eV": [0.05, 0.15], "bonded_neighbours_Å": {"F82": "La15 2.37, La26 2.47, La14 2.67", "F73": "La25 2.37, La26 2.58, La24 2.66", "F81": "La5 2.45, La24 2.46, La22 2.61", "F94": "La7 2.43, La19 2.55, La25 2.61", "F84": "La19 2.33, La22 2.37", "F83": "La7 2.31, La14 2.42", "F95": "La14 2.32, La15 2.37", "La15": "8 F at 2.37 to 2.96"}, "gap_eV": {"r²SCAN+rVV10": 6.39, "HSE06-D3(BJ)": 8.53}, "dipole_e_Å": 0.2, "positions_Å": "La15 0.14 2.26 14.46; F73 4.30 2.24 11.92; F81 4.04 4.77 13.41; F82 2.01 1.29 13.35; F83 4.10 -0.75 15.29; F84 -5.83 3.83 15.07; F94 6.53 1.07 13.49; F95 1.17 0.60 15.81"}, {"state": "LaF(OCH₃)₂", "formula": "LaC₂H₆O₂F", "bonded_neighbours_Å": {"La1": "F2 2.13, O3 2.14, O8 2.14"}, "bader_charges_e": {"La1": 2.16, "F2": -0.76, "O3": -1.26, "O8": -1.26}, "homo_lumo_gap_eV": {"r²SCAN+rVV10": 4.67, "HSE06-D3(BJ)": 5.2}, "positions_Å": "La1 9.91 8.61 10.12; F2 9.09 7.05 11.31; O3 8.43 10.01 9.47; C4 7.41 10.79 8.92; H5 7.13 11.61 9.59; H6 7.72 11.23 7.96; H7 6.51 10.19 8.74; O8 11.12 7.88 8.52; C9 11.75 7.32 7.40; H10 11.03 7.13 6.60; H11 12.52 7.99 7.01; H12 12.24 6.37 7.65"}, {"state": "LaF₃", "formula": "LaF₃", "bonded_neighbours_Å": {"La1": "F2 2.10, F3 2.10, F4 2.10"}, "bader_charges_e": {"La1": 2.24, "F4": -0.75}}, {"state": "Si(CH₃)₃(OCH₃)", "formula": "SiC₄H₁₂O", "bonded_neighbours_Å": {"Si1": "O14 1.65, C6 1.86, C10 1.87, C2 1.87"}, "bader_charges_e": {"Si1": 3.05, "C10": -0.73, "O14": -1.42}}, {"state": "SiF(CH₃)₃", "formula": "SiC₃H₉F", "bonded_neighbours_Å": {"Si1": "F2 1.61, C11 1.86, C3 1.86, C7 1.86"}, "bader_charges_e": {"Si1": 3.06, "F2": -0.88, "C11": -0.75}}]}, "run_times": ["r²SCAN+rVV10 relaxation in our DFT code, with the learned potential PET-MAD choosing the steps, 15 runs (104 to 116 atoms): 36 to 367 s each on 16 vCPUs (AMD EPYC, Intel Xeon).", "r²SCAN+rVV10 single point in our DFT code, with a search for lower electronic states, 15 runs (104 to 116 atoms): 54 to 257 s each on 16 vCPUs (AMD EPYC, Intel Xeon).", "search for low forms with the learned potential PET-MAD and D3(BJ), 7 runs (104 to 116 atoms): 1,282 to 3,701 s each on 16 vCPUs (AMD EPYC, Intel Xeon).", "search for low forms with the learned potential PET-MAD and D3(BJ) (108 atoms): 1,878 s on 32 vCPUs (AMD EPYC).", "rev-vdW-DF2 single point in our DFT code, with a search for lower electronic states, 5 runs (104 to 116 atoms): 42 to 154 s each on 16 vCPUs (AMD EPYC, Intel Xeon).", "RPBE single point in our DFT code, with a search for lower electronic states, 5 runs (104 to 116 atoms): 34 to 97 s each on 16 vCPUs (AMD EPYC, Intel Xeon).", "HSE06-D3(BJ) single point in our DFT code, with a search for lower electronic states, 2 runs (104 to 108 atoms): 15 to 16 s each on one H100.", "ωB97M-V single point in our DFT code, with a search for lower electronic states, 3 runs (104 to 108 atoms): 33 to 36 s each on one H200.", "HSE06-D3(BJ) single point in our DFT code, with a search for lower electronic states, 2 runs (112 to 116 atoms): 334 to 377 s each on 16 vCPUs (AMD EPYC, Intel Xeon).", "ωB97M-V single point in our DFT code, with a search for lower electronic states, 2 runs (112 to 116 atoms): 1,414 to 4,153 s each on 16 vCPUs (AMD EPYC, Intel Xeon).", "search for a molecule's low forms with the learned potential OrbMol-v2, 6 runs (2 to 18 atoms): 9 to 34 s each on 8 vCPUs (AMD EPYC, Intel Xeon).", "r²SCAN+rVV10 relaxation of a molecule in our DFT code, with the learned potential OrbMol-v2 choosing the steps, 6 runs (2 to 18 atoms): 12 to 113 s each on 16 vCPUs (AMD EPYC, Intel Xeon).", "r²SCAN+rVV10 single point of a molecule in our DFT code, with a search for lower electronic states, 5 runs (2 to 18 atoms): 30 to 57 s each on 8 vCPUs (AMD EPYC).", "rev-vdW-DF2 single point of a molecule in our DFT code, with a search for lower electronic states, 6 runs (2 to 18 atoms): 18 to 132 s each on 8 vCPUs (AMD EPYC, Intel Xeon).", "RPBE single point of a molecule in our DFT code, with a search for lower electronic states, 6 runs (2 to 18 atoms): 9 to 76 s each on 8 vCPUs (AMD EPYC, Intel Xeon).", "HSE06-D3(BJ) single point of a molecule in our DFT code, with a search for lower electronic states, 4 runs (2 to 14 atoms): 19 to 38 s each on 8 vCPUs (AMD EPYC).", "ωB97M-V single point of a molecule in our DFT code, with a search for lower electronic states, 3 runs (2 to 6 atoms): 66 to 84 s each on 8 vCPUs (AMD EPYC).", "a run of our DFT code that needed more memory, 2 runs (12 to 14 atoms): 55 to 140 s each on 8 vCPUs (AMD EPYC, Intel Xeon).", "r²SCAN+rVV10 single point of a molecule in our DFT code, with a search for lower electronic states (12 atoms): 44 s on 16 vCPUs (AMD EPYC).", "HSE06-D3(BJ) single point of a molecule in our DFT code, with a search for lower electronic states (12 atoms): 50 s on 16 vCPUs (AMD EPYC).", "ωB97M-V single point of a molecule in our DFT code, with a search for lower electronic states (12 atoms): 269 s on 16 vCPUs (Intel Xeon).", "HSE06-D3(BJ) single point in our DFT code, with a search for lower electronic states (104 atoms): 16 s on one H200.", "HSE06-D3(BJ) single point of a molecule in our DFT code, with a search for lower electronic states (18 atoms): 10 s on one H200.", "ωB97M-V single point of a molecule in our DFT code, with a search for lower electronic states, 2 runs (14 to 18 atoms): 18 to 20 s each on one H200.", "r²SCAN+rVV10 single point of the bulk crystal in our DFT code, with a search for lower electronic states (24 atoms): 11 s on 16 vCPUs (AMD EPYC).", "rev-vdW-DF2 single point of the bulk crystal in our DFT code, with a search for lower electronic states (24 atoms): 9 s on 16 vCPUs (AMD EPYC).", "RPBE single point of the bulk crystal in our DFT code, with a search for lower electronic states (24 atoms): 9 s on 16 vCPUs (AMD EPYC).", "HSE06-D3(BJ) single point of the bulk crystal in our DFT code, with a search for lower electronic states (24 atoms): 364 s on 16 vCPUs (AMD EPYC).", "ωB97M-V single point of the bulk crystal in our DFT code, with a search for lower electronic states (24 atoms): 36 s on one H200."]}